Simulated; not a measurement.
{"formula": "BaAg2O2", "space_group": "I4_1/amd", "property": "point defect", "of": {"defect": "O vacancy"}, "method": {"name": "HSE06 supercell at one k-point, with the atoms held where r²SCAN left them after a search in PBEsol, and corrected for its size", "program": "VASP 6.6.1, with our DFT code for the band gap and the permittivities, and pydefect 0.10.1 for the correction", "known_error": "Seven anion vacancies' levels were 0.5 eV from measured ones on average."}, "notes": ["Charges from +2 to −4 were calculated, in a supercell of 50 atoms whose images lie 10.7 Å apart. There, at one mean-value k-point, away from Γ, VASP relaxed 19 defect structures with PBEsol, and then, with r²SCAN, the best at each charge that the defect held. A relaxation stops, often at its first step in the second functional, once it is predicted to gain under 4 meV more in the first or 8 meV in the second, and that gain is counted. One that runs out of steps may have up to 50 meV left. The size correction (after Kumagai and Oba) uses a static permittivity of 10.4 to 19.9 by axis.", "A charge more negative than −2 would be unusual for this defect, and isn't counted.", "Only the nearest neighbours are listed, so longer bonds may be left out.", "The remaining notes are on the crystal's structure and ground state.", "r²SCAN puts Cu's and Ag's filled d levels too high, so such a compound's gap is typically 0.8 to 1.5 eV too narrow, and can close."], "caution": "Some of these results are doubtful; see the notes after them.", "values": {"host_band_gap_eV": 3.06, "stable_charges": [2, 1, 0, -2], "further_charges_may_be_stable": true, "transition_levels": [{"charges": "+2/+1", "above_valence_band_eV": 0.35, "below_conduction_band_eV": 2.71}, {"charges": "+1/0", "above_valence_band_eV": 1.09, "below_conduction_band_eV": 1.97}, {"charges": "0/-2", "above_valence_band_eV": 3.01, "below_conduction_band_eV": 0.05}]}, "structure": {"origin_choice": 2, "cell": {"a": 5.856, "c": 10.813}, "sites": [["Ag", "8c", 0, 0, 0], ["Ba", "4b", 0, 0.25, 0.375], ["O", "8e", 0, 0.25, 0.1363]], "relaxed_in": "r²SCAN", "starting_structure": "a calculated one from the Materials Project"}, "ground_state": {"method": "r²SCAN", "program": "our DFT code", "energy_above_hull_meV_per_atom": 17, "magnetic_order": "none"}, "notes_on_the_results": {"notes": ["VASP then ran HSE06 on seven of the defect's structures and on the perfect cell, with the atoms held. Those are the states that were stable in r²SCAN or might become so, and the hybrid hasn't tested any other charge. The valence-band top is the perfect cell's highest level, moved by r²SCAN's step from its k-point to the true top, and the gap of 3.1 eV is HSE06's by our DFT code.", "As the Fermi level rises through the gap, the defect's charge seems to go from +2 to +1, then 0, then −2, then −4. (+2/+1) lies 0.35 eV above the valence-band top and 2.71 eV below the conduction-band bottom. (+1/0) lies 1.09 eV above the valence-band top and 1.97 eV below the conduction-band bottom. (0/−2) lies 3.01 eV above the valence-band top and 0.05 eV below the conduction-band bottom. It takes more than one electron at once (negative U), and there the charge −1 lies 0.11 eV higher. (−2/−4) isn't settled, and came out 3.03 eV above the valence-band top and 0.02 eV below the conduction-band bottom. It takes more than one electron at once, but there the charge −3 lies 0.07 eV higher, so near that a negative U isn't shown.", "Counting from the valence-band top, the study from r²SCAN's energies, in the same gap, has (+2/+1) at 0.58 eV; (+1/0) at 1.15 eV; (0/−2) at 2.97 eV.", "At a charge of +2, its 2 nearest Ag (at first 2.08 Å away) move about 0.2 Å outwards. At a charge of +1, with one unpaired electron and 39% of the atoms' spin on two Ag, its 2 nearest Ag (at first 2.08 Å away) move about 0.3 Å inwards. At a charge of 0, its 2 nearest Ag (at first 2.08 Å away) move about 0.35 Å inwards. At a charge of −2, one Ag atom nearby moves 1.2 Å towards the site, and then has 2 O at 2.24 to 2.66 Å and 1 Ag at 2.71 Å, while one other Ag atom moves 0.7 Å towards the site. At a charge of −4, its 2 nearest Ag (at first 2.08 Å away) move about 0.2 Å inwards.", "That near the conduction-band bottom, and at so high a charge, (0/−2) and (−2/−4) may not lie in the gap at all, given the error of the correction for the cell's size. At a charge of −4 the defect has more electrons than its kind usually holds. The extra electrons may be trapped on the host's atoms beside it, and no run shows whether they would be lower if trapped far away.", "HSE06 often makes so wide a gap too narrow, by a few tenths of an eV or, in the widest, by over 2 eV, so levels may lie further from one edge or both than is given, and one just inside the true gap may be missed."]}, "run_times": {"this_property": ["Our DFT code, r²SCAN single point (10 atoms, 75 k-points): 5 s on 4 vCPUs (Intel Xeon Platinum 8488C).", "Our DFT code, HSE06 single point (10 atoms, 75 k-points): 20 s on 16 vCPUs (AMD EPYC).", "Our DFT code, r²SCAN single point with band energies (10 atoms, 5×5×5 k-mesh, bands at 4 k-points): 8 s on 4 vCPUs (AMD EPYC).", "Our DFT code, r²SCAN DFPT Γ-point phonons, permittivity and Born charges with their ground state (10 atoms, 75 k-points, further k-points of its own for the field's response): 18 s on 16 vCPUs (AMD EPYC).", "pydefect, finite-size charge corrections, 28 runs: 2 to 3 s each on 4 vCPUs, summing to 72 s.", "Its runs, timed or not, include those on the perfect crystal, and the semilocal search for the defect's structures."]}}